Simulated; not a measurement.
{"formula": "Rb4Y3PuSe8", "space_group": "R-3m", "property": "relaxed structure and formation energy", "method": {"name": "r²SCAN+rVV10", "program": "dft", "known_error": "On compounds of Pa to Cm in our tests, with or without rVV10, it missed over 50 measured formation enthalpies by 0.07 to 0.08 eV per atom and 147 volumes by 2.2% on average."}, "notes": ["A learned potential took the relaxation's first steps, and DFT finished it. No distortion of lower symmetry was looked for, except any that an order of spins or orbitals brings, so the crystal may be unstable against one.", "The values with spin–orbit coupling rest on a further run, with no atom moved and the spins started along c. All the others leave it out. With Pa to Cm we haven't tested the coupling's effect on the formation energy against measurement, and it can differ much between functionals and between programs.", "The hull is built from a list of measured and predicted phases of these elements, in the same method. Most of those were relaxed by a learned potential and then loosely by DFT, which in a few left the potential's cell as it was.", "In our tests the cohesive energies of 22 transition metals missed by 0.4 eV per atom on average, and a compound carries its elements' errors in proportion.", "In our tests the cohesive energies of Th to Cm missed by up to 1 eV per atom.", "The density takes Pu's mass number as 244.", "A label such as Rb1 counts that element's sites, in the structure's order.", "The formation energy is relative to bcc Rb, hcp Y (ferromagnetic in r²SCAN+rVV10, unlike the real metal; the moments lower that metal by about 40 meV per Y atom), distorted δ-Pu (not its usual form, antiferromagnetic in r²SCAN+rVV10, unlike the real metal) and trigonal Se.", "Our list of phases has no other structure of this formula, so none was compared.", "A partly filled 5f shell has several states in r²SCAN, and a calculation can end in one that is up to 0.1 eV per atom above the lowest, with another gap and another ranking of the magnetic orders.", "The moments on plutonium are the spins alone, without the orbital moment, which opposes the spin and is usually as large or larger. The real moments on plutonium, and their order, may be quite different, or they may vanish. With five 5f electrons plutonium's real moment is about 1 μB at most, and with six it is zero, so a larger spin here doesn't mean a larger real moment.", "Plutonium has no stable isotope, so this crystal is radioactive.", "Whether the band gap is direct is left open, since the calculated cell is nearly 4 copies of a smaller one, whose bands it folds together. r²SCAN puts the filled 5f levels of plutonium too high and the empty ones too low, so the real gap may be much wider than r²SCAN's.", "With spin–orbit coupling a gap in r²SCAN+rVV10 is usually too narrow, so it needn't be nearer the real one than the gap without.", "r²SCAN+rVV10 can choose the wrong magnetic order, or give one to a crystal that really has none."], "caution": "Some of these results are doubtful; see the notes after them.", "values": {"formation_energy_eV_per_atom": -1.987, "energy_above_hull_meV_per_atom": 0, "cohesive_energy_eV_per_atom": 4.59, "band_gap_eV": 0.94, "density_g_per_cm3": 5.04, "volume_Å3_per_atom": 30.56, "magnetic_order": "ferromagnetic", "kind_of_order_is_decided_in_this_method": false, "net_moment_μB_per_formula_unit": 5.0, "formation_energy_with_spin_orbit_eV_per_atom": -1.981, "band_gap_with_spin_orbit_eV": 0.82, "dimensions_of_bonding": 3, "is_polar": false, "nearest_neighbours_Å": {"Y–Se": 2.89, "Pu–Se": 2.93, "Rb–Se": 3.38}, "neighbours": {"Rb1": "6 Se at 3.38 Å [RbSe₆ octahedron, angles 76 to 104°]", "Rb2": "6 Se (2 at 3.41 and 4 at 3.42 Å) [RbSe₆ octahedron, angles 76 to 104°]", "Y": "6 Se (4 at 2.89 and 2 at 2.90 Å) [YSe₆ octahedron, angles 86 to 94°]", "Pu": "6 Se at 2.93 Å [PuSe₆ octahedron, angles 86 to 94°]", "Se1": "3 Y at 2.90 Å and 3 Rb at 3.41 Å", "Se2": "2 Y at 2.89 Å, 1 Pu at 2.93 Å and 3 Rb (1 at 3.38 and 2 at 3.42 Å)"}, "lowest_mixture_of_other_formulas": [{"formula": "RbYSe2", "space_group": "R-3m", "share_of_atoms": 0.75, "formation_energy_eV_per_atom": -2.043, "structure_is_by_analogy": true}, {"formula": "RbPuSe2", "space_group": "R-3m", "share_of_atoms": 0.25, "formation_energy_eV_per_atom": -1.82, "structure_is_by_analogy": true}], "energy_above_that_mixture_meV_per_atom": 0}, "structure": {"cell": {"a": 8.463, "c": 23.649}, "sites": [["Rb", "3a", 0, 0, 0], ["Rb", "9e", 0.5, 0, 0], ["Y", "9d", 0.5, 0, 0.5], ["Pu", "3b", 0, 0, 0.5], ["Se", "6c", 0, 0, 0.2325], ["Se", "18h", 0.1642, 0.8358, 0.1006]], "relaxed_in": "r²SCAN+rVV10", "before_relaxation": {"source": "a calculated one from the Alexandria database", "space_group": "R-3m", "cell": {"a": 8.542, "c": 23.957}, "sites": [["Rb", "3a", 0, 0, 0], ["Rb", "9e", 0.5, 0, 0], ["Y", "9d", 0.5, 0, 0.5], ["Pu", "3b", 0, 0, 0.5], ["Se", "6c", 0, 0, 0.232], ["Se", "18h", 0.1649, 0.8351, 0.1015]]}}, "notes_on_the_results": {"notes": ["Through its 6 Se, Y shares edges with 4 Y and 2 Pu. Through its 6 Se, Pu shares edges with 6 Y. That count leaves out Rb.", "The magnetic order is undecided, since the lowest states are too close to rank with confidence."]}, "run_times": {"relaxation_and_ground_state": ["The learned potential PET-OMat, first guess at the structure, which DFT may not use (16 atoms): 8 s on 4 vCPUs (AMD EPYC).", "r²SCAN+rVV10 single point, 2 runs (16 atoms, spin-polarised): 2.0 min (3×3×3 k-mesh, light settings) and 3.2 min (25 k-points) on 4 vCPUs (Intel Xeon).", "r²SCAN+rVV10 single point, 14 runs (spin-polarised): from 44 s (16 atoms, 108 k-points, light settings) to 8.1 min (32 atoms, 54 k-points, light settings) on 16 vCPUs, summing to 37 min.", "r²SCAN+rVV10 relaxation, 4 runs (spin-polarised): from 3.4 min (32 atoms, 12 k-points, 4 steps) to 7.4 min (32 atoms, 48 k-points, 4 steps) on 16 vCPUs (Intel Xeon), summing to 19 min.", "r²SCAN+rVV10 single point with band energies, 3 runs (16 atoms, spin-polarised): from 60 s (96 k-points, bands at 37 k-points) to 2.5 min (96 k-points, bands at 103 k-points) on 16 vCPUs, summing to 5.5 min.", "r²SCAN+rVV10+SOC single point with band energies, 2 runs (16 atoms, 3×3×3 k-mesh): 6.5 min (bands at 15 k-points) and 43 min (with a search for the band edges over many further k-points) on 16 vCPUs (Intel Xeon).", "Together these used 30 vCPU-hours."]}}